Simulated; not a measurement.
{"formula": "YCr2MoO6", "space_group": "R3", "property": "magnetic ordering temperature, exchange couplings and magnons", "method": {"name": "r²SCAN linear response, with a classical Monte Carlo", "program": "Our DFT code and UppASD 6.0.2"}, "notes": ["The spins are turned slightly, with all the electrons free to relax, and the energy is mapped on E = −Σ J e·e over pairs of unit vectors, so a positive J favours parallel spins.", "In a ferrimagnet the Curie–Weiss temperature describes only the susceptibility far above the transition, and says little about the transition itself.", "The response leaves out the U with which the crystal was relaxed.", "The Curie–Weiss temperature is much rougher than an ordering temperature, and can have the wrong sign where couplings compete.", "A coupling's neighbours are the number of such pairs that an atom of its first site has, on average.", "With the same couplings, quantum spins S would have mean-field and Curie–Weiss temperatures (S + 1)/S times as large as these classical ones.", "An element's sites are numbered as they come in the structure.", "The remaining notes are on the crystal's structure and ground state.", "In r²SCAN+U, our DFT code puts Mo₂O₃, of which our lists have no measured sample, 0.2 eV per Mo below a mixture of Mo and MoO₂, with the metal at its fitted energy. VASP, whose U acts on other orbitals, puts it 0.1 eV above. So the energy of a reaction in which trivalent Mo changes its valence is unsure by a few tenths of an eV per Mo, which can bear on the energy above the hull.", "The gap in r²SCAN+U may be too narrow, but a U on Mo or W can also open a gap in a crystal that is really a metal.", "r²SCAN+U can choose the wrong magnetic order, or give one to a crystal that really has none."], "structure": {"cell": {"a": 5.306, "c": 13.758}, "sites": [["Y", "3a", 0, 0, 0], ["Cr", "3a", 0, 0, 0.2168], ["Cr", "3a", 0, 0, 0.7237], ["Mo", "3a", 0, 0, 0.5196], ["O", "9b", 0.0521, 0.3461, 0.7934], ["O", "9b", 0.0736, 0.7229, 0.291]], "relaxed_in": "r²SCAN+U (U = 1 eV on Cr and 2.7 eV on Mo)", "starting_structure": "a calculated one from the Alexandria database"}, "values": {"curie_temperature_K": 154, "mean_field_temperature_K": 277, "curie_weiss_temperature_K": -278, "model_keeps_the_order": true, "magnon_bandwidth_meV": 71, "spin_wave_stiffness_meV_Å2": 189, "exchange_stiffness_pJ_per_m": 2.0, "mean_spins_with_what_they_induce_μB": {"Cr1": 2.91, "Cr2": 2.84, "Mo": 2.75}, "chief_couplings": [{"pair": "Cr2–Mo", "distance_Å": 2.81, "neighbours": 1, "spins": "opposed", "J_meV": -34.1}, {"pair": "Cr2–Mo", "distance_Å": 3.54, "neighbours": 3, "spins": "opposed", "J_meV": -4.7}, {"pair": "Cr1–Mo", "distance_Å": 3.09, "neighbours": 3, "spins": "opposed", "J_meV": -18.8}, {"pair": "Cr1–Mo", "distance_Å": 4.17, "neighbours": 1, "spins": "opposed", "J_meV": 0.6}, {"pair": "Cr1–Cr2", "distance_Å": 3.77, "neighbours": 3, "spins": "parallel", "J_meV": -1.3}, {"pair": "Cr1–Cr2", "distance_Å": 3.88, "neighbours": 3, "spins": "parallel", "J_meV": -1.5}, {"pair": "Mo–Mo", "distance_Å": 5.52, "neighbours": 6, "spins": "parallel", "J_meV": 0.7}]}, "ground_state": {"method": "r²SCAN+U", "program": "our DFT code", "energy_above_hull_meV_per_atom": 78, "magnetic_order": "ferrimagnetic"}, "notes_on_the_results": {"notes": ["In this calculation it is an insulator.", "All of one atom's couplings add up to: Cr1 +48.6, Cr2 +43.5, Mo +106 meV. In such a sum each counts as positive where it favours this order. The model fades them out between 7 and 14 Å, and each sum is of the faded ones, though the chief couplings are given whole. In the model, parallel spins lie 69 meV per spin above this order, with the structure held.", "In the model this order is stable against every small turn, so no spiral, canting or other order lies lower.", "The magnons are from linear spin-wave theory without anisotropy. Their stiffness is the geometric mean of three principal values that run from 170 to 200 meV Å².", "The response is on a k-mesh of 196 points, with a smearing of 0.05 eV.", "Moments on 4d and 5d elements, here Mo, often shrink when they're turned far, which this model leaves out.", "For Cr, Mn, Fe and Ni, r²SCAN's couplings are usually too strong (judging by Alaei et al., arXiv:2504.15764). Classical spins order too low, which partly hides that in the temperature."]}, "run_times": {"this_property": ["Our DFT code, r²SCAN single point (10 atoms, 5×5×5 k-mesh, spin-polarised, light settings): 8 s on 4 vCPUs (AMD EPYC).", "Our DFT code, r²SCAN single point with exchange couplings (10 atoms, 196 k-points, spin-polarised): 12 min on 4 vCPUs (Intel Xeon).", "UppASD, classical Heisenberg Monte Carlo temperature scan with the model's ground state and spin waves (3 spins and 432 couplings per cell, supercells of some thousands of spins): 3.9 min on 2 vCPUs (AMD EPYC).", "Together these used 55 vCPU-minutes."]}}